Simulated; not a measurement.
{"formula": "Mn3B", "space_group": "Cmcm", "property": "plasma frequency and Fermi velocity", "method": {"name": "r²SCAN", "program": "The DFT code and BoltzTraP2 26.3.1", "known_error": "In our tests on 28 metals, its plasma frequencies missed the measured ones by 13% in the median and were mostly too high, most of all in the magnets Fe and FeSn, at 1.7 and 2.6 times the measured."}, "notes": ["BoltzTraP2 interpolated the bands from 890 irreducible k-points. The sums over the Fermi surface are at 300 K, without spin–orbit coupling, averaged over magnetic domains. The plasma frequency is Drude's, unscreened. All electrons are taken to have one mean free path λ, which isn't calculated. Correlations that make electrons heavier are left out.", "These are the figures of the magnetic order that is given, and can change much with that order.", "The remaining notes are on the crystal's structure and ground state.", "r²SCAN can give a metal moments that are too large, or that the real one lacks, and can choose the wrong order."], "caution": "The crystal's structure or ground state is in some doubt; see the notes after the results.", "values": {"plasma_frequency_eV": 1.89, "rms_fermi_velocity_1e5_m_per_s": 2.53, "resistivity_times_mean_free_path_1e-16_ohm_m2": 36.2, "lowest_plasma_frequency_eV": 1.62, "highest_plasma_frequency_eV": 2.15, "resistivity_times_mean_free_path_along_best_axis_1e-16_ohm_m2": 28.7, "resistivity_times_mean_free_path_along_worst_axis_1e-16_ohm_m2": 46.6}, "structure": {"cell": {"a": 2.998, "b": 8.318, "c": 6.904}, "sites": [["Mn", "4c", 0, 0.0691, 0.25], ["Mn", "8f", 0, 0.3597, 0.0588], ["B", "4c", 0, 0.7635, 0.25]], "relaxed_in": "r²SCAN", "starting_structure": "a calculated one from the Alexandria database"}, "ground_state": {"method": "r²SCAN", "program": "dft", "energy_above_hull_meV_per_atom": 18, "magnetic_order": "antiferromagnetic"}, "notes_on_the_results": {"notes": ["The plasma frequency is 2.15 eV along a, 1.88 along b and 1.62 along c, with a root mean square of 1.89. On their own k-mesh, these sums have 0.23 states per eV and atom at the Fermi level.", "The resistivity times λ is 28.7 × 10⁻¹⁶ Ω m² along a, 37.8 along b and 46.6 along c, with a harmonic mean of 36.2.", "The remaining notes are on the crystal's structure and ground state.", "In its magnetic order, a distortion shifts atoms by up to 0.08 Å, which is averaged out in the structure that is given."]}, "run_times": {"this_property": ["r²SCAN single point with band energies, 6 runs (16 atoms, 528 k-points, spin-polarised): from 28 s (bands at 135 k-points) to 72 s (bands at 445 k-points) on 16 vCPUs (AMD EPYC), summing to 4.8 min.", "BoltzTraP2, band interpolation and Boltzmann transport, 3 runs (16 atoms): from 4 s (10 bands, 135 irreducible k-points) to 6 s (12 bands, 890 irreducible k-points) on 4 vCPUs (AMD EPYC), summing to 15 s.", "Together these used 78 vCPU-minutes."]}}